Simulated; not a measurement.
{"formula": "SrIn2SnBi2", "space_group": "Pmc2_1", "property": "Mössbauer parameters", "of": {"nucleus": "119Sn"}, "method": {"name": "r²SCAN+rVV10", "program": "dft", "known_error": "In our tests its isomer shifts missed 27 measured ones by 0.12 mm/s on average, and its splittings were typically a quarter off, and too large for tin(II)."}, "notes": ["The parameters are for atoms at rest. Velocities are for the γ ray of 23.87 keV. The splitting has the sign of eQVzz, for the excited level's tabulated quadrupole moment Q of −132 mb (Stone, IAEA, INDC(NDS)-0833, 2021).", "The isomer shift is against CaSnO₃ or SnO₂, from the density at the nucleus by a straight line that is fitted to the measured shifts of 27 sites. How well it ranks similar crystals hasn't been tested.", "Spin–orbit coupling is left out, which can move the gradients at and beside In, Sn and Bi. In our tests it moved some heavy elements' by next to nothing, and Bi's in Bi₂Se₃ by over half."], "caution": "The crystal's structure or ground state is in some doubt; see the notes after the results.", "values": {"sites": {"Sn": {"isomer_shift_mm_per_s": 2.72, "quadrupole_splitting_mm_per_s": -0.55, "Vzz_1e21_V_per_m2": 6.64, "asymmetry": 0.05, "Vzz_axis": "at 51° to its shortest bond (to Bi)"}}}, "structure": {"cell": {"a": 4.743, "b": 10.766, "c": 7.616}, "sites": [["Sr", "2a", 0, 0.1083, 0], ["In", "2a", 0, 0.3175, 0.3474], ["In", "2b", 0.5, 0.416, 0.0801], ["Sn", "2b", 0.5, 0.1968, 0.6851], ["Bi", "2a", 0, 0.3824, 0.7396], ["Bi", "2b", 0.5, 0.0969, 0.3164]], "relaxed_in": "r²SCAN+rVV10", "starting_structure": "a calculated one from the Alexandria database"}, "ground_state": {"method": "r²SCAN+rVV10", "program": "dft", "energy_above_hull_meV_per_atom": 144, "magnetic_order": "none"}, "notes_on_the_results": {"notes": ["By Löwdin's projections, Sn's valence shell holds 1.60 s and 2.40 p electrons, of which the p orbital along the axis of Vzz holds 0.74 electrons, and the two across it 0.83 each on average. These counts move charge from anions to cations, so they compare only between sites with like neighbours, and to about 0.03 electron. In our tests an imbalance of under 0.2 electron followed the gradient poorly. In a few test crystals an s electron was worth about +3.6 mm/s of shift, and a p electron −0.4.", "The remaining notes are on the crystal's structure and ground state.", "The crystal's relaxation moved far from the starting structure."]}, "run_times": {"this_property": ["r²SCAN+rVV10 single point with electric field gradients, 2 runs (12 atoms): 17 s (240 k-points) and 50 s (490 k-points) on 16 vCPUs.", "r²SCAN+rVV10 single point (12 atoms, 240 k-points): 18 s on 16 vCPUs (AMD EPYC).", "Together these used 23 vCPU-minutes."]}}